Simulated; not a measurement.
{"series": "Wet etching of Ti(OH)₃–OTi(OH)₃, with 6 further water molecules", "what_changes": "the etchant", "about": "These values are gathered from the members' own records, and the series may have further members that aren't given here. A pair of members is compared in the methods that have both. The methods disagree on it if two put it in opposite orders, each by more than any stated margin, and it's otherwise too close to tell if one is within that margin. Signs are counted likewise. A percentage is null where the mean size is within the margin. Agreement between methods doesn't show that they're right.", "quantities": [{"quantity": "the free-energy barrier at 25 °C, in kJ/mol, as the largest rise from the separate reactants, their complex or an intermediate", "methods_and_checks": ["Each cluster is a free molecule, whose name gives the bond that breaks after a dash, or as atoms 1 and 2 of its SMILES, and one step's rate isn't a film's etch rate. The functionals' values are def2-TZVPD single points by PySCF 2.15.1, in SMD water unless another continuum is named, on B3LYP-D4's structures, which a learned potential proposed, and with B3LYP-D4's vibrations. Any CCSD(T) is Psi4 1.11's DLPNO, with MP2's correction to the basis limit and ωB97M-V's solvation. The separate reactants are the cluster alone, and the etchant with its waters, each at 1 mol/L but for water, which is pure. Every method's barrier is along the path whose top is the lowest found by ωB97M-V, though it may start from a minimum beside that path, and every method's highest free energy is on that same path, which needn't be the lowest by the other methods. These calculations missed their check against measurements. ωB97M-V's barriers are 13 kJ/mol (17%) off on average for molecules in water, and order 49 of 53 clearly different pairs rightly, but its differences are about as far off as the measured ones are large. Against films' etch rates it's 27 kJ/mol (30%) off for Si, Ge and their compounds, and 44 (54%) too low for metals' oxides. It orders only 24 of 35 clear pairs of films rightly, and wrongly makes nitride faster than silica in dilute HF, and Ge slower than Si in H₂O₂.", "A metal starts with at most four neighbours here, fewer than it has in many solids, and so may react far more easily than its film. Its levels include its uptake of water, which is taken to be fast, so they aren't like for like with a nonmetal's. It can take up only the case's own few waters, which it shares with any second metal, so it may still have too few.", {"for": ["OH⁻", "H₃O⁺ (hydrolysis)"], "about": "Water's own path also runs in such a bath, so a barrier above water's doesn't mean that this etchant slows the step."}], "members": [{"member": "water", "note": "Hydrolysis.", "ωB97M-V": 33.4, "PBE0-D3(BJ)": 42.2, "r²SCAN-D4": 33.5, "LC-ωPBE-D3(BJ)": 27.7, "ωB97M-V in C-PCM": 43.2}, {"member": "OH⁻", "note": "Hydrolysis.", "ωB97M-V": 36.6, "PBE0-D3(BJ)": 44.0, "r²SCAN-D4": 38.4, "LC-ωPBE-D3(BJ)": 38.6, "ωB97M-V in C-PCM": 35.7}, {"member": "H₃O⁺ (hydrolysis)", "note": "Hydrolysis.", "ωB97M-V": 52.3, "PBE0-D3(BJ)": 50.4, "r²SCAN-D4": 59.2, "LC-ωPBE-D3(BJ)": 43.4, "ωB97M-V in C-PCM": 55.1}, {"member": "HF", "note": "Binding first.", "ωB97M-V": 38.6, "PBE0-D3(BJ)": 45.7, "r²SCAN-D4": 46.1, "LC-ωPBE-D3(BJ)": 29.6, "ωB97M-V in C-PCM": 57.5}, {"member": "F⁻", "note": "Binding first.", "ωB97M-V": 36.2, "r²SCAN-D4": 43.8, "LC-ωPBE-D3(BJ)": 38.3, "ωB97M-V in C-PCM": 37.6}, {"member": "HF₂⁻", "note": "Binding first. Its record lists a doubt.", "ωB97M-V": 33.1, "PBE0-D3(BJ)": 38.3, "r²SCAN-D4": 37.4, "LC-ωPBE-D3(BJ)": 29.0, "ωB97M-V in C-PCM": 40.8}, {"member": "H₃PO₄", "note": "Binding first. Its record lists a doubt.", "ωB97M-V": 48.8, "PBE0-D3(BJ)": 46.2, "r²SCAN-D4": 44.3, "LC-ωPBE-D3(BJ)": 43.1}]}, {"quantity": "the path's highest free energy above the separate reactants at 25 °C, in kJ/mol", "methods_and_checks": ["Each cluster is a free molecule, whose name gives the bond that breaks after a dash, or as atoms 1 and 2 of its SMILES, and one step's rate isn't a film's etch rate. The functionals' values are def2-TZVPD single points by PySCF 2.15.1, in SMD water unless another continuum is named, on B3LYP-D4's structures, which a learned potential proposed, and with B3LYP-D4's vibrations. Any CCSD(T) is Psi4 1.11's DLPNO, with MP2's correction to the basis limit and ωB97M-V's solvation. The separate reactants are the cluster alone, and the etchant with its waters, each at 1 mol/L but for water, which is pure. Every method's barrier is along the path whose top is the lowest found by ωB97M-V, though it may start from a minimum beside that path, and every method's highest free energy is on that same path, which needn't be the lowest by the other methods. These calculations missed their check against measurements. ωB97M-V's barriers are 13 kJ/mol (17%) off on average for molecules in water, and order 49 of 53 clearly different pairs rightly, but its differences are about as far off as the measured ones are large. Against films' etch rates it's 27 kJ/mol (30%) off for Si, Ge and their compounds, and 44 (54%) too low for metals' oxides. It orders only 24 of 35 clear pairs of films rightly, and wrongly makes nitride faster than silica in dilute HF, and Ge slower than Si in H₂O₂.", "A metal starts with at most four neighbours here, fewer than it has in many solids, and so may react far more easily than its film. Its levels include its uptake of water, which is taken to be fast, so they aren't like for like with a nonmetal's. It can take up only the case's own few waters, which it shares with any second metal, so it may still have too few.", {"for": ["OH⁻", "H₃O⁺ (hydrolysis)"], "about": "Water's own path also runs in such a bath, so a barrier above water's doesn't mean that this etchant slows the step."}], "members": [{"member": "water", "ωB97M-V": 25.5, "PBE0-D3(BJ)": 42.2, "r²SCAN-D4": 24.9, "LC-ωPBE-D3(BJ)": 23.6, "ωB97M-V in C-PCM": 30.5}, {"member": "OH⁻", "ωB97M-V": -3.2, "PBE0-D3(BJ)": -4.8, "r²SCAN-D4": -8.3, "LC-ωPBE-D3(BJ)": 0.0, "ωB97M-V in C-PCM": -15.6}, {"member": "H₃O⁺ (hydrolysis)", "ωB97M-V": 12.7, "PBE0-D3(BJ)": 36.7, "r²SCAN-D4": 23.5, "LC-ωPBE-D3(BJ)": 15.9, "ωB97M-V in C-PCM": 9.2}, {"member": "HF", "ωB97M-V": 4.1, "PBE0-D3(BJ)": 26.0, "r²SCAN-D4": 1.7, "LC-ωPBE-D3(BJ)": 15.4, "ωB97M-V in C-PCM": 5.2}, {"member": "F⁻", "ωB97M-V": 27.9, "r²SCAN-D4": 21.8, "LC-ωPBE-D3(BJ)": 32.0, "ωB97M-V in C-PCM": 8.9}, {"member": "HF₂⁻", "ωB97M-V": -4.6, "PBE0-D3(BJ)": 7.6, "r²SCAN-D4": -12.0, "LC-ωPBE-D3(BJ)": -2.4, "ωB97M-V in C-PCM": -14.1}, {"member": "H₃PO₄", "ωB97M-V": -7.0, "PBE0-D3(BJ)": 10.1, "r²SCAN-D4": -8.5, "LC-ωPBE-D3(BJ)": 0.3}]}, {"quantity": "the free energy of the whole reaction with the neutral reagent, between separate molecules with no explicit water at 25 °C, in kJ/mol", "methods_and_checks": ["Each cluster is a free molecule, whose name gives the bond that breaks after a dash, or as atoms 1 and 2 of its SMILES, and one step's rate isn't a film's etch rate. The functionals' values are def2-TZVPD single points by PySCF 2.15.1, in SMD water unless another continuum is named, on B3LYP-D4's structures, which a learned potential proposed, and with B3LYP-D4's vibrations. Any CCSD(T) is Psi4 1.11's DLPNO, with MP2's correction to the basis limit and ωB97M-V's solvation. The separate reactants are the cluster alone, and the etchant with its waters, each at 1 mol/L but for water, which is pure.", "Against eight measured equilibria, ωB97M-V's net reactions are 28 kJ/mol (109%) too favourable for the four in which HF replaces a borate's OH, and 6 (47%) off on average for the rest.", {"for": ["HF"], "about": "Against the NBS tables (Wagman et al., J. Phys. Chem. Ref. Data 11, Suppl. 2, 1982), ωB97M-V in SMD hydrates a lone HF 14 kJ/mol (43%) too weakly, and a water 4 kJ/mol (16%) too strongly, which by itself makes the side with HF too high."}], "members": [{"member": "water", "ωB97M-V": 10.6, "PBE0-D3(BJ)": 14.3, "r²SCAN-D4": 14.1, "LC-ωPBE-D3(BJ)": 12.0, "CCSD(T)": 25.3, "ωB97M-V in C-PCM": 9.7}, {"member": "HF", "ωB97M-V": -37.7, "PBE0-D3(BJ)": -33.2, "r²SCAN-D4": -36.6, "LC-ωPBE-D3(BJ)": -39.4, "CCSD(T)": -19.1, "ωB97M-V in C-PCM": -35.1}, {"member": "H₃PO₄", "ωB97M-V": -0.7, "PBE0-D3(BJ)": 0.1, "r²SCAN-D4": 2.4, "LC-ωPBE-D3(BJ)": -2.8, "CCSD(T)": 10.0, "ωB97M-V in C-PCM": 4.9}], "agreement": {"margin": 4.0, "all methods": {"on_each_member's_sign": {"agree": 2, "disagree": 0, "too_close_to_tell": 1}, "on_each_pair's_order": {"agree": 3, "disagree": 0}}, "PBE0-D3(BJ) against ωB97M-V": {"on_each_member's_sign": {"agree": 2, "disagree": 0, "too_close_to_tell": 1}, "on_each_pair's_order": {"agree": 3, "disagree": 0}, "mean_difference": 3.0, "mean_absolute_difference_as_percent_of_the_mean_size": 18.4, "mean_absolute_difference_in_changes_between_members_as_percent_of_their_mean_size": 7.7}, "r²SCAN-D4 against ωB97M-V": {"on_each_member's_sign": {"agree": 2, "disagree": 0, "too_close_to_tell": 1}, "on_each_pair's_order": {"agree": 3, "disagree": 0}, "mean_difference": 2.57, "mean_absolute_difference_as_percent_of_the_mean_size": 15.7, "mean_absolute_difference_in_changes_between_members_as_percent_of_their_mean_size": 5.0}, "LC-ωPBE-D3(BJ) against ωB97M-V": {"on_each_member's_sign": {"agree": 2, "disagree": 0, "too_close_to_tell": 1}, "on_each_pair's_order": {"agree": 3, "disagree": 0}, "mean_difference": -0.8, "mean_absolute_difference_as_percent_of_the_mean_size": 10.6, "mean_absolute_difference_in_changes_between_members_as_percent_of_their_mean_size": 7.2}, "CCSD(T) against ωB97M-V": {"on_each_member's_sign": {"agree": 2, "disagree": 0, "too_close_to_tell": 1}, "on_each_pair's_order": {"agree": 3, "disagree": 0}, "mean_difference": 14.7, "mean_absolute_difference_as_percent_of_the_mean_size": 89.8, "mean_absolute_difference_in_changes_between_members_as_percent_of_their_mean_size": 16.4}, "ωB97M-V in C-PCM against ωB97M-V": {"on_each_member's_sign": {"agree": 2, "disagree": 0, "too_close_to_tell": 1}, "on_each_pair's_order": {"agree": 3, "disagree": 0}, "mean_difference": 2.43, "mean_absolute_difference_as_percent_of_the_mean_size": 18.6, "mean_absolute_difference_in_changes_between_members_as_percent_of_their_mean_size": 13.5}}}]}